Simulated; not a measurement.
{"series": "Capture at the levels of Ge_Ga–N_i in wurtzite GaN", "what_changes": "the charge", "about": "These values are gathered from the members' own records, and the series may have further members that aren't given here. A pair of members is compared in the methods that have both. The methods disagree on it if two put it in opposite orders, each by more than any stated margin, and it's otherwise too close to tell if one is within that margin. Signs are counted likewise. A percentage is null where the mean size is within the margin. Agreement between methods doesn't show that they're right.", "quantities": [{"quantity": "the level above the valence band, in eV", "methods_and_checks": ["DFT, in supercells of 120 to 224 sites, with the screened hybrid HSE06, r²SCAN with 1/ε∞ of exact exchange (DD-r²SCAN), the middle-range hybrid HISS and plain r²SCAN. Each has its own band edges and its own curves, along the line between the two charges' minima. A small v is a vacancy. HSE06's levels passed their lab check, missing 55 measured ones, mostly in Si, Ge and GaN, by 0.13 eV on average (10% of the gap), while HISS's and r²SCAN's failed it. HSE06's differences within a host missed by 0.14 eV, nearly their own mean size, its only three in oxides were about 0.4 eV too shallow, and no gate oxide or silicon nitride was checked."], "members": [{"member": "(+2/+1)", "note": "Its own record has further notes."}, {"member": "(+1/0)", "note": "Its own record has further notes.", "HSE06": 1.81, "DD-r²SCAN": 2.07, "HISS": 2.21, "r²SCAN": 1.29}]}, {"quantity": "the mean of the two charges' relaxation energies, in eV", "methods_and_checks": ["DFT, in supercells of 120 to 224 sites, with the screened hybrid HSE06, r²SCAN with 1/ε∞ of exact exchange (DD-r²SCAN), the middle-range hybrid HISS and plain r²SCAN. Each has its own band edges and its own curves, along the line between the two charges' minima. A small v is a vacancy. These missed their lab check: 20 in HSE06, mostly in GaN, were too large by 0.17 eV on average (53% of their mean), as an offset and not a factor, though changes within a host were good to 28%."], "members": [{"member": "(+2/+1)", "note": "Its own record has further notes."}, {"member": "(+1/0)", "note": "Its own record has further notes.", "HSE06": 0.8, "DD-r²SCAN": 0.8, "HISS": 0.79, "r²SCAN": 0.74}]}, {"quantity": "the classical barrier to capturing an electron, in eV, where the level is in the gap and the curves give one under 2.5", "methods_and_checks": ["DFT, in supercells of 120 to 224 sites, with the screened hybrid HSE06, r²SCAN with 1/ε∞ of exact exchange (DD-r²SCAN), the middle-range hybrid HISS and plain r²SCAN. Each has its own band edges and its own curves, along the line between the two charges' minima. A small v is a vacancy. These missed their lab check: half of 16 in HSE06 were 0.12 to 2.3 eV where the measured activation energy is under 0.09, so a high one doesn't show that the real capture is slow."], "members": [{"member": "(+2/+1)", "note": "Its own record has further notes. HSE06's, DD-r²SCAN's, HISS's and r²SCAN's rest on an extended curve."}, {"member": "(+1/0)", "note": "Its own record has further notes.", "r²SCAN": 0.05}]}, {"quantity": "the classical barrier to capturing a hole, in eV, where the level is in the gap and the curves give one under 2.5", "methods_and_checks": ["DFT, in supercells of 120 to 224 sites, with the screened hybrid HSE06, r²SCAN with 1/ε∞ of exact exchange (DD-r²SCAN), the middle-range hybrid HISS and plain r²SCAN. Each has its own band edges and its own curves, along the line between the two charges' minima. A small v is a vacancy. These missed their lab check: half of 16 in HSE06 were 0.12 to 2.3 eV where the measured activation energy is under 0.09, so a high one doesn't show that the real capture is slow."], "members": [{"member": "(+2/+1)", "note": "Its own record has further notes.", "r²SCAN": 0.0}, {"member": "(+1/0)", "note": "Its own record has further notes. HSE06's, DD-r²SCAN's, HISS's and r²SCAN's rest on an extended curve.", "r²SCAN": 0.09}]}]}